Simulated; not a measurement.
{"formula": "Li3NpCl8", "space_group": "R-3m", "property": "electric field gradients and quadrupole couplings", "method": {"name": "r²SCAN+rVV10", "program": "dft", "known_error": "In our tests on 74 crystals, none a known magnet or with a U, 83 quadrupole couplings lay typically 10% from the measured ones, but small ones can be far off, and in four salts with nearly degenerate d orbitals Fe's Mössbauer splittings were mostly 1.6 to 3 times too large."}, "notes": ["The gradients are for atoms at rest. Vzz is the tensor's principal value of largest size. A coupling is the size of eQVzz/h, for the isotope's tabulated quadrupole moment Q (Stone, IAEA, INDC(NDS)-0833, 2021). A site's number counts its element's sites in the structure's order.", "Spin–orbit coupling is left out, which can move the gradients at and beside Np. In our tests it moved some heavy elements' by next to nothing, and Bi's in Bi₂Se₃ by over half.", "The gradients are those of the magnetic state, whose order, uneven filling of the orbitals or slight distortion can give a site a gradient or an asymmetry that the structure's symmetry forbids. Where it makes a site's atoms differ, the largest is given. An NQR line leaves out the hyperfine field of that order, which would split it.", "The remaining notes are on the crystal's structure and ground state.", "A partly filled 5f shell has several states in r²SCAN, and a calculation can end in one that is up to 0.1 eV per atom above the lowest, with another gap and another ranking of the magnetic orders.", "The ground state's moments on neptunium are the spins alone, without the orbital moments that spin–orbit coupling brings. The real moments on neptunium, and their order, may be quite different, or they may vanish.", "r²SCAN puts the filled 5f levels of neptunium too high and the empty ones too low, so the real gap may be much wider than r²SCAN's, as it was by 1.5 to 2 eV in our tests of three dioxides.", "r²SCAN+rVV10 can choose the wrong magnetic order, or give one to a crystal that really has none."], "caution": "The crystal's structure or ground state is in some doubt; see the notes after the results.", "structure": {"cell": {"a": 7.499, "c": 17.262}, "sites": [["Li", "9d", 0.5, 0, 0.5], ["Np", "3b", 0, 0, 0.5], ["Cl", "6c", 0, 0, 0.2282], ["Cl", "18h", 0.157, 0.843, 0.5858]], "relaxed_in": "r²SCAN+rVV10", "starting_structure": "a calculated one from the Alexandria database"}, "values": {"sites": {"Li": {"Vzz_1e21_V_per_m2": -0.24, "asymmetry": 0.05, "isotope": "7Li", "quadrupole_coupling_size_MHz": 0.229, "highest_NQR_line_MHz": 0.115}, "Np": {"Vzz_1e21_V_per_m2": null}, "Cl1": {"Vzz_1e21_V_per_m2": -2.02, "asymmetry": 0.0, "Vzz_axis": "along c", "isotope": "35Cl", "quadrupole_coupling_size_MHz": 3.99, "highest_NQR_line_MHz": 1.99}, "Cl2": {"Vzz_1e21_V_per_m2": 5.53, "asymmetry": 0.09, "Vzz_axis": "towards a neighbouring Np", "isotope": "35Cl", "quadrupole_coupling_size_MHz": 10.9, "highest_NQR_line_MHz": 5.47}}}, "ground_state": {"method": "r²SCAN+rVV10", "program": "dft", "energy_above_hull_meV_per_atom": null, "magnetic_order": "ferromagnetic", "kind_of_order_is_decided_in_this_method": false}, "notes_on_the_results": {"notes": ["In 10²¹ V/m², Vzz comes out as +2.6 (asymmetry 0.01) at Np. That isn't given as a value, since the f shell may be partly filled, and this calculation can't be relied on for which of its orbitals are filled.", "By Löwdin's projections, Cl1's p orbital along the axis of Vzz holds 1.94 electrons, and the two across it 1.92 each on average; Cl2's p orbital along the axis of Vzz holds 1.67 electrons, and the two across it 1.81 each on average. These counts move charge from anions to cations, so they compare only between sites with like neighbours, and to about 0.03 electron. In our tests an imbalance of under 0.2 electron followed the gradient poorly.", "The remaining notes are on the crystal's structure and ground state.", "The magnetic order is undecided, since the lowest states are too close to rank with confidence. The spins lie 7.2 Å or more apart and hardly couple, so they would be paramagnetic at all but the lowest temperatures.", "The gap depends on the order: in r²SCAN+rVV10 and on the same k-points, another state, with opposed spins and no net moment, has a gap that is 0.09 eV wider.", "The f electrons can settle in several states here, and a plain start needn't reach the lowest. So after a first relaxation and search of the magnetic orders, the DFT code searched for it, on coarse settings and with no symmetry imposed. The r²SCAN+rVV10 structure and order were then found again, starting from that search's orbitals, which have less symmetry than the structure that is given, as the final ones may. A lower state may still exist, as in a larger cell. The crystal isn't compared with competing phases, since their orbitals weren't searched in that way. The ground state wasn't run with spin–orbit coupling."]}, "run_times": {"this_property": ["r²SCAN+rVV10 single point with electric field gradients (12 atoms, 144 k-points, spin-polarised): 5.2 min on 4 vCPUs (Intel Xeon).", "r²SCAN+rVV10 single point (12 atoms, 144 k-points, spin-polarised): 8.1 min on 4 vCPUs (Intel Xeon).", "Together these used 53 vCPU-minutes."]}}